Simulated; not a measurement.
{"formula": "LaW8O24", "space_group": "I4/mmm", "property": "magnetic moments under pressure", "method": {"name": "r²SCAN+U (U = 3 eV on W), from cells of slightly less and more volume with the shape and atoms relaxed, at 0 K", "program": "dft", "known_error": "In our tests of r²SCAN on three strongly magnetic metals, the net moment's fall with pressure was within 12% of the measured one in two of them, but three times too small in YFe₂, and in 29 crystals whose d ln m/d ln V was 1 or more, another meta-GGA found no magnetic order in half, and typically differed by a factor of two in the rest."}, "notes": ["The values leave out spin–orbit coupling.", "The remaining notes are on the crystal's structure and ground state.", "r²SCAN+U can choose the wrong magnetic order, or give one to a crystal that really has none."], "caution": "Some of these results are doubtful; see the notes after them.", "structure": {"cell": {"a": 7.653, "c": 15.305}, "sites": [["La", "2a", 0, 0, 0], ["W", "16m", 0.2464, 0.2464, 0.3732], ["O", "8f", 0.25, 0.25, 0.25], ["O", "8h", 0.2433, 0.2433, 0], ["O", "16n", 0, 0.2445, 0.1225], ["O", "16n", 0, 0.2493, 0.375]], "relaxed_in": "r²SCAN+U (U = 3 eV on W)", "starting_structure": "a guess, made by putting other elements into another crystal's structure, and relaxing or resizing it with learned potentials"}, "values": {"log_moment_slope_with_log_volume": null, "hydrostatic_bulk_modulus_GPa": 250}, "ground_state": {"method": "r²SCAN+U", "program": "dft", "energy_above_hull_meV_per_atom": 10, "magnetic_order": "antiferromagnetic", "kind_of_order_is_decided_in_this_method": false}, "notes_on_the_results": {"notes": ["With 0.5% less and more volume (steps of 0.005 in ln V), and the shape and atoms relaxed, in the same magnetic order, the pressure changes by +1.264 and −1.238 GPa, which is a bulk modulus of 250 GPa. Each 1% of volume changes a by 0.33% and c by 0.34%.", "The usual steps of 2%, with a looser tolerance on the forces, were set aside, since a cell's spin density had fallen by over half, or doubled. That may be the crystal's own response, in which case these results hold only for small changes of volume, or it may be numerical, as where a run ends in a higher electronic state. The moment's slope differs over twofold between the two steps, so it is rough.", "Its elastic constants didn't settle whether the structure is mechanically stable, and these results are for it with its symmetry kept.", "The three cells that give the values were all relaxed in the DFT code. The run times, inputs and messages also cover those of the larger steps.", "The remaining notes are on the crystal's structure and ground state.", "The crystal's relaxation began in space group I-4 with 33 atoms in the primitive cell, and ended within 0.03 Å of the higher symmetry of space group I4/mmm.", "The magnetic order is undecided, since the lowest states are too close to rank with confidence.", "The ground state's Fermi level lies about 0.8 eV above a gap of about 1.3 eV, with 6 electrons between them for every 66 atoms.", "The crystal comes out as a metal with its U, which suits insulators: a U favours moments, and an order of charges or orbitals that would open a gap can be missed."]}, "run_times": {"this_property": ["r²SCAN+U relaxation in a fixed cell, 5 runs (66 atoms, 100 k-points, spin-polarised): from 4.2 min (3 steps) to 6.0 min (4 steps) on 16 vCPUs (Intel Xeon), summing to 25 min.", "r²SCAN+U relaxation in a fixed cell, 3 runs (66 atoms, 100 k-points, spin-polarised): from 1.9 min (1 step) to 5.8 min (3 steps) on 16 vCPUs (Intel Xeon), summing to 13 min.", "Together these used 10 vCPU-hours."]}}